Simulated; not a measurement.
{"formula": "CuPtRhS4", "space_group": "Imma", "property": "infrared spectrum", "method": {"name": "r²SCAN, from the harmonic vibrations at Γ and the Born charges", "program": "dft", "known_error": "In our tests of r²SCAN on 200 measured infrared and Raman lines of 41 crystals, half of the frequencies were within 1.6% and nine in ten within 7%, soft ones worst, but no intensity was compared with a measurement."}, "notes": ["By symmetry, the optical modes are 5Ag + 2B1g + 4B2g + 4B3g, seen in Raman spectra alone; 8B1u + 6B2u + 6B3u, seen in infrared spectra alone; and 4Au, seen in neither.", "Only a few kinds of bond are examined in naming a mode's motion, so it may also stretch others.", "The lines are at their harmonic, transverse frequencies. Stability away from Γ wasn't calculated. Intensities are areas, averaged over directions and for a mole of the formula as it's written. A relative one has the largest as 100, and is null where symmetry forbids the line. Brackets give the direction of the field that is absorbed. Only the main shares of the kinetic energy are given.", "The values leave out spin–orbit coupling.", "The remaining notes are on the crystal's structure and ground state.", "r²SCAN puts Cu's and Ag's filled d levels too high, so such a compound's gap is typically 0.6 to 1.1 eV too narrow, and can close."], "structure": {"cell": {"a": 6.953, "b": 7.032, "c": 9.889}, "sites": [["Cu", "4e", 0, 0.25, 0.6298], ["Pt", "4a", 0, 0, 0], ["Rh", "4c", 0.25, 0.25, 0.25], ["S", "8h", 0, 0.021, 0.2415], ["S", "8i", 0.2326, 0.25, 0.0107]], "relaxed_in": "r²SCAN", "starting_structure": "a calculated one from the Alexandria database"}, "values": {"infrared_active_lines": 20, "strongest_line_cm-1": 362, "its_intensity_km_per_mol": 61.3, "total_intensity_km_per_mol": 225, "highest_polar_longitudinal_frequency_cm-1": 380, "lines": [{"frequency_cm-1": 108, "symmetry": "B2g", "relative_intensity": null, "raman_active": true, "kinetic_energy": "Cu 97%"}, {"frequency_cm-1": 113, "symmetry": "B2u (∥ b)", "relative_intensity": 0, "raman_active": false, "kinetic_energy": "Pt 70%, S 15%"}, {"frequency_cm-1": 114, "symmetry": "B3u (∥ a)", "relative_intensity": 0, "raman_active": false, "kinetic_energy": "Cu 78%"}, {"frequency_cm-1": 117, "symmetry": "Au", "relative_intensity": null, "raman_active": false, "kinetic_energy": "Pt 68%, Rh 17%, S 15%"}, {"frequency_cm-1": 117, "symmetry": "Ag", "relative_intensity": null, "raman_active": true, "kinetic_energy": "Cu 95%"}, {"frequency_cm-1": 122, "symmetry": "B1u (∥ c)", "relative_intensity": 1, "raman_active": false, "kinetic_energy": "Cu 75%, Pt 16%"}, {"frequency_cm-1": 124, "symmetry": "B3g", "relative_intensity": null, "raman_active": true, "kinetic_energy": "Cu 93%"}, {"frequency_cm-1": 126, "symmetry": "B2u (∥ b)", "relative_intensity": 2, "raman_active": false, "kinetic_energy": "Cu 64%, Pt 30%"}, {"frequency_cm-1": 129, "symmetry": "B3u (∥ a)", "relative_intensity": 0, "raman_active": false, "kinetic_energy": "Rh 57%, S 21%, Pt 18%"}, {"frequency_cm-1": 173, "symmetry": "B1u (∥ c)", "relative_intensity": 0, "raman_active": false, "kinetic_energy": "Pt 84%"}, {"frequency_cm-1": 189, "symmetry": "B2u (∥ b)", "relative_intensity": 0, "raman_active": false, "kinetic_energy": "Rh 44%, Pt 33%, Cu 18%"}, {"frequency_cm-1": 198, "symmetry": "B3u (∥ a)", "relative_intensity": 2, "raman_active": false, "kinetic_energy": "Rh 62%, Pt 19%, S 16%"}, {"frequency_cm-1": 200, "symmetry": "Au", "relative_intensity": null, "raman_active": false, "kinetic_energy": "Rh 67%, Pt 25%"}, {"frequency_cm-1": 204, "symmetry": "B1u (∥ c)", "relative_intensity": 0, "raman_active": false, "kinetic_energy": "Rh 68%, Pt 21%"}, {"frequency_cm-1": 253, "symmetry": "B1u (∥ c)", "relative_intensity": 7, "raman_active": false, "kinetic_energy": "Rh 67%, Pt 27%"}, {"frequency_cm-1": 281, "symmetry": "B2g", "relative_intensity": null, "raman_active": true, "kinetic_energy": "S 100%", "motion": "stretches Rh–S"}, {"frequency_cm-1": 282, "symmetry": "B3g", "relative_intensity": null, "raman_active": true, "kinetic_energy": "S 100%"}, {"frequency_cm-1": 284, "symmetry": "B1g", "relative_intensity": null, "raman_active": true, "kinetic_energy": "S 100%", "motion": "stretches Rh–S"}, {"frequency_cm-1": 289, "symmetry": "Ag", "relative_intensity": null, "raman_active": true, "kinetic_energy": "S 100%"}, {"frequency_cm-1": 292, "symmetry": "B1g", "relative_intensity": null, "raman_active": true, "kinetic_energy": "S 100%"}, {"frequency_cm-1": 296, "symmetry": "B2g", "relative_intensity": null, "raman_active": true, "kinetic_energy": "S 97%", "motion": "stretches Cu–S"}, {"frequency_cm-1": 302, "symmetry": "Ag", "relative_intensity": null, "raman_active": true, "kinetic_energy": "S 95%", "motion": "stretches Cu–S"}, {"frequency_cm-1": 311, "symmetry": "B3g", "relative_intensity": null, "raman_active": true, "kinetic_energy": "S 93%", "motion": "stretches Cu–S and Rh–S"}, {"frequency_cm-1": 317, "symmetry": "B3u (∥ a)", "relative_intensity": 1, "raman_active": false, "kinetic_energy": "S 78%, Rh 21%", "motion": "stretches Rh–S"}, {"frequency_cm-1": 319, "symmetry": "Au", "relative_intensity": null, "raman_active": false, "kinetic_energy": "S 81%, Rh 16%", "motion": "stretches Rh–S"}, {"frequency_cm-1": 321, "symmetry": "B2u (∥ b)", "relative_intensity": 2, "raman_active": false, "kinetic_energy": "S 83%", "motion": "stretches Rh–S"}, {"frequency_cm-1": 325, "symmetry": "B1u (∥ c)", "relative_intensity": 0, "raman_active": false, "kinetic_energy": "S 86%", "motion": "stretches Rh–S"}, {"frequency_cm-1": 338, "symmetry": "B2u (∥ b)", "relative_intensity": 76, "raman_active": false, "kinetic_energy": "S 75%", "motion": "stretches Rh–S and Cu–S"}, {"frequency_cm-1": 338, "symmetry": "Au", "relative_intensity": null, "raman_active": false, "kinetic_energy": "S 95%"}, {"frequency_cm-1": 342, "symmetry": "B3u (∥ a)", "relative_intensity": 0, "raman_active": false, "kinetic_energy": "S 86%", "motion": "stretches Cu–S"}, {"frequency_cm-1": 345, "symmetry": "B1u (∥ c)", "relative_intensity": 28, "raman_active": false, "kinetic_energy": "S 85%"}, {"frequency_cm-1": 351, "symmetry": "B1u (∥ c)", "relative_intensity": 17, "raman_active": false, "kinetic_energy": "S 90%", "motion": "stretches Rh–S and Cu–S"}, {"frequency_cm-1": 358, "symmetry": "B3u (∥ a)", "relative_intensity": 71, "raman_active": false, "kinetic_energy": "S 69%, Rh 30%", "motion": "stretches Rh–S"}, {"frequency_cm-1": 359, "symmetry": "B2g", "relative_intensity": null, "raman_active": true, "kinetic_energy": "S 100%", "motion": "stretches Rh–S"}, {"frequency_cm-1": 362, "symmetry": "B2u (∥ b)", "relative_intensity": 100, "raman_active": false, "kinetic_energy": "S 90%"}, {"frequency_cm-1": 364, "symmetry": "Ag", "relative_intensity": null, "raman_active": true, "kinetic_energy": "S 100%"}, {"frequency_cm-1": 369, "symmetry": "B3g", "relative_intensity": null, "raman_active": true, "kinetic_energy": "S 100%"}, {"frequency_cm-1": 378, "symmetry": "B1u (∥ c)", "relative_intensity": 56, "raman_active": false, "kinetic_energy": "S 91%"}, {"frequency_cm-1": 389, "symmetry": "Ag", "relative_intensity": null, "raman_active": true, "kinetic_energy": "S 100%", "motion": "stretches Cu–S"}]}, "ground_state": {"method": "r²SCAN", "program": "dft", "energy_above_hull_meV_per_atom": 0, "magnetic_order": "none"}, "notes_on_the_results": {"notes": ["The Born charges, as means over directions and each element's atoms, are −0.11 for Cu, 1.27 for Pt, 0.80 for Rh and −0.49 for S. A line's dipole needn't follow from the mean Born charges, since their principal values run from 0.49 to 2.42 for Pt, from 0.47 to 1.19 for Rh and from −1.09 to 0.26 for S."]}, "run_times": {"this_property": ["r²SCAN DFPT Γ-point phonons, permittivity and Born charges with their ground state (14 atoms, 192 k-points, further k-points of its own for the field's response): 1.8 min on 16 vCPUs (Intel Xeon)."]}}